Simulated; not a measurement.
{"formula": "Li2CeYTe4", "space_group": "P2/m", "property": "magnetic ground state among collinear orders", "method": {"name": "r²SCAN+rVV10", "program": "dft", "known_error": "On compounds of Ce, Yb and the actinides in our tests, it told rightly whether a magnet has a net moment or is an antiferromagnet in 29 of 41, and gave moments to 30 of 43 that have no magnetic order. Its competing phases and elements may have used any of our builds. Put on one zero, their energies agreed within 0.13 meV per atom in nine of ten, but about one magnetic run in fifty ended in another state."}, "notes": ["The moments are spins alone, and a site's is that within a sphere whose radius is about 0.4 of its atom's shortest bond.", "The values with spin–orbit coupling rest on a further run, with no atom moved and the spins started along c. All the others leave it out. A small change in Ce's spin doesn't show that the coupling matters little.", "r²SCAN leaves the 4f electron of trivalent Ce at the Fermi level, which can make an insulator a metal. A partly filled 4f shell has several states in r²SCAN, and a calculation can end in one that is up to 0.1 eV per atom above the lowest.", "Beside the open 4f shell of trivalent Ce, Eu or Yb, the gap in r²SCAN+rVV10 usually opens at the 4f levels, and was 4 to 8 times too narrow in our tests on five oxides.", "The moment on Ce is the spin alone, without the orbital moment, which opposes the spin and is usually larger."], "caution": "Some of these results are doubtful; see the notes after them.", "structure": {"cell": {"a": 7.475, "b": 4.407, "c": 7.642, "beta": 109.84}, "sites": [["Li", "1a", 0, 0, 0], ["Li", "1f", 0, 0.5, 0.5], ["Ce", "1e", 0.5, 0.5, 0], ["Y", "1g", 0.5, 0, 0.5], ["Te", "2m", 0.2391, 0, 0.7381], ["Te", "2n", 0.2435, 0.5, 0.2559]], "relaxed_in": "r²SCAN+rVV10", "starting_structure": "a calculated one from the Alexandria database"}, "values": {"magnetic_order": "antiferromagnetic", "kind_of_order_is_decided_in_this_method": false, "net_moment_μB_per_formula_unit": 0.0, "site_moments_μB": {"Ce": [1.04, -1.04]}, "with_spin_orbit": {"sizes_of_spin_moments_μB": {"Ce": 1.03}}, "without_it_on_the_same_k_points": {"sizes_of_spin_moments_μB": {"Ce": 1.04}}, "list_of_orders": [{"order": "the ground state's order (spins opposed in all of the Ce–Ce pairs at 4.39 Å, none at 7.47 Å and none at 7.65 Å)", "energy_meV_per_magnetic_atom": -1.0}, {"order": "spins opposed in all of the Ce–Ce pairs at 4.39 Å, all at 7.47 Å and none at 7.65 Å", "energy_meV_per_magnetic_atom": -0.8}, {"order": "spins opposed in all of the Ce–Ce pairs at 4.39 Å, all at 7.47 Å and all at 7.65 Å", "energy_meV_per_magnetic_atom": -0.6}, {"order": "spins opposed in all of the Ce–Ce pairs at 4.39 Å, none at 7.47 Å and all at 7.65 Å", "energy_meV_per_magnetic_atom": -0.6}, {"order": "parallel spins", "energy_meV_per_magnetic_atom": 0}]}, "ground_state": {"method": "r²SCAN+rVV10", "program": "dft", "energy_above_hull_meV_per_atom": 11}, "notes_on_the_results": {"notes": ["By their coarse meshes of k-points, the list's energies can be several meV off.", "The magnetic order is undecided, since the lowest states are too close to rank with confidence. One of them has a net moment of 1.0 μB per formula unit, and the values are for another. Spins are opposed in all of the Ce–Ce pairs at 4.41 Å. The spins form alternating (010) layers, 4.4 Å apart.", "This is the lowest state found from nine collinear starts. The list's distances and energies, per Ce, are from rougher runs with fewer k-points, on the structure relaxed from parallel spins. With the two compared states relaxed and with the full k-points, this state lies 0.9 meV per Ce below parallel spins. The gap depends on the order: in r²SCAN+rVV10 and on the same k-points, another state, with a net moment of 1.0 μB per formula unit, has a gap that is 0.07 eV narrower. The list leaves out further states, from −0.3 up."]}}